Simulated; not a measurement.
{"material": "amorphous Si₅₉Li₃₀B₁₁ oxide", "nominal_atomic_percent": {"B": 4.41, "Li": 12.02, "O": 59.92, "Si": 23.65}, "how_its_cells_were_made": "The learned potential PET-MAD-S 1.6 cooled 6 melts of about 98 atoms (starting temperature 4000 to 4400 K) at 110 to 120 K/ps, with its pressure corrected to DFT's, to 45% of their starting temperature, and then to 300 K in a few ps. VASP, in r²SCAN+rVV10 without spin, then relaxed each glass's atoms and volume at 0 K. Springs kept the hot anions from pairing. So fast a quench leaves more disorder than a real glass has, and the composition may really crystallise or unmix.", "cell": "Number 2 of 6. One cell's values scatter about the glass's.", "atoms_in_the_cell": {"B": 4, "Li": 12, "O": 58, "Si": 23}, "structure": {"method": "A learned potential's quench, last relaxed in r²SCAN+rVV10 by our DFT code.", "cubic_cell_side_angstrom": 10.648, "positions_angstrom": {"B": [[6.15, 9.08, 5.74], [1.79, 5.78, 4.4], [7.38, 2.1, 3.61], [1.61, 5.59, 0.6]], "Li": [[0.82, 10.2, 2.4], [1.91, 8.75, 0.37], [2.82, 7.34, 2.5], [4.95, 8.08, 8.16], [7.32, 4.59, 5.09], [6.39, 7.12, 2.66], [5.07, 6.32, 6.45], [8.84, 10.16, 3.75], [8.83, 5.23, 3.33], [0.31, 7.2, 1.96], [2.5, 7.11, 9.05], [5.32, 2.87, 5.59]], "O": [[5.62, 9.29, 2.36], [5.21, 4.88, 5.29], [9.74, 1.06, 8.11], [8.57, 7.69, 0.06], [2.74, 9.89, 6.68], [2.91, 9.24, 1.92], [9.26, 4.8, 5.08], [2.79, 1.09, 8.45], [1.78, 4.5, 1.43], [10.52, 2.72, 6.19], [4.81, 10.13, 8.36], [9.54, 8.29, 4.26], [1.29, 4.82, 5.19], [8.13, 9.46, 1.9], [3.86, 3.23, 3.82], [9.58, 9.03, 8.0], [1.05, 5.4, 9.98], [4.47, 1.89, 10.32], [8.94, 5.11, 10.12], [1.23, 9.47, 4.52], [5.04, 5.33, 2.56], [10.15, 6.36, 8.24], [7.39, 10.53, 8.17], [8.36, 2.68, 2.79], [9.58, 6.03, 1.87], [6.78, 2.77, 4.55], [4.8, 5.03, 10.53], [6.46, 0.62, 0.81], [4.31, 0.81, 2.74], [10.1, 0.63, 3.03], [5.78, 1.9, 7.47], [7.0, 2.46, 9.72], [7.14, 0.71, 3.37], [5.87, 10.44, 5.98], [6.01, 3.23, 1.35], [2.0, 6.81, 0.94], [1.9, 2.53, 10.33], [0.13, 3.15, 3.66], [7.01, 5.81, 1.09], [9.04, 10.25, 10.22], [10.46, 2.61, 1.21], [2.13, 2.0, 2.21], [7.48, 6.46, 3.98], [5.62, 8.08, 6.42], [10.42, 3.65, 8.58], [0.44, 7.74, 6.34], [0.03, 8.92, 1.23], [2.59, 9.01, 9.17], [7.19, 8.94, 4.82], [1.09, 6.9, 3.92], [8.15, 3.07, 7.42], [6.01, 4.42, 8.22], [4.15, 6.31, 8.29], [3.84, 9.4, 4.32], [3.54, 3.69, 8.64], [3.08, 5.82, 3.97], [8.47, 7.25, 6.42], [2.61, 1.06, 4.68]], "Si": [[1.38, 2.95, 1.13], [4.12, 9.83, 2.75], [9.71, 2.6, 7.58], [5.97, 0.26, 7.5], [4.59, 4.92, 8.9], [3.14, 10.16, 8.24], [6.83, 10.4, 2.12], [3.21, 1.83, 3.37], [9.9, 2.16, 2.69], [5.97, 2.03, 0.25], [0.41, 8.11, 4.79], [8.12, 7.59, 4.86], [6.77, 2.99, 8.22], [4.36, 4.78, 3.96], [8.95, 10.39, 8.62], [5.74, 4.81, 1.18], [2.62, 10.14, 5.11], [9.78, 7.59, 7.3], [10.29, 5.1, 9.23], [10.54, 3.9, 5.06], [9.19, 9.07, 0.69], [8.58, 6.16, 0.66], [3.19, 2.31, 9.42]]}}, "density": {"method": "The volume that VASP's r²SCAN+rVV10 gave after the learned potential's quench.", "known_error": "It was 4% from the measured density (root mean square) in 45 oxide glasses and dense films.", "g_per_cm3": 2.34}, "thermal_conductivity": {"method": "Calculated by the harmonic theory of Allen and Feldman, in r²SCAN+rVV10 without spin, by our plane-wave PAW DFT code. That relaxed the cell's atoms again at its volume, to 0.003 eV/Å, and found its force constants by perturbation theory, at 500 eV and Γ. They were interpolated to 4×4×4 wavevectors, with the long-ranged forces of the Born charges. A mode's diffusivity sums its couplings to the others by the heat flux, and we gave that sum's delta function a Gaussian's standard deviation of 1.5 meV, which is four spacings of the lower half of the modes. The modes have Bose–Einstein statistics, and the structure is frozen at every temperature. Anharmonicity, the long free paths of sound waves, any electrons' heat and a film's interfaces are left out.", "known_error": "It usually reads low, and it failed its check on films. For about 55 bulk oxide glasses at room temperature, it gave a median 0.8 of the measured value, and 0.65 to 1.1 for eight in ten. About a quarter of those were measured as diffusivities, which we multiplied by our own heat capacities. For 19 oxide and nitride films the median was 0.8 too, but that range was 0.5 to 1.6, and it predicted the changes between one laboratory's films no better than assuming none. In–Zn and In–Ga–Zn oxides read 0.45 to 0.75, and no oxide of Hf or Zr could be checked. Other temperatures are nearly unchecked, and the cold values can be much lower still, as Si₃N₄'s was at 100 K.", "at_300_k_w_per_m_k": 0.965, "along_x_y_and_z_at_300_k_w_per_m_k": [0.861, 1.14, 0.899], "by_temperature_w_per_m_k": {"100 K": 0.47, "150 K": 0.661, "200 K": 0.796, "250 K": 0.893, "300 K": 0.965, "400 K": 1.06, "500 K": 1.13, "600 K": 1.17}}, "dielectric_response": {"method": "Perturbation theory in r²SCAN+rVV10 by our DFT code, on a shifted 2×2×2 mesh, with the ions' part from the harmonic modes at Γ. One soft mode can dominate that part in a cell.", "known_error": "These weren't themselves checked against measurements. In 356 oxide cells both constants were a median 2% above those of a method in VASP, whose static constant erred by about 25% against measured oxides. That one was 1.6 to 1.8 times too high for five of nine films with much La or Zr, and only 0.4 to 0.6 of the four highest measured constants, those of Nb₂O₅, SrTa₂O₆, LaLuO₃ and a bismuth borate.", "electronic_dielectric_constant": 2.32, "static_dielectric_constant": 5.22, "mean_born_charges_e": {"B": 2.1, "Li": 1.06, "O": -1.62, "Si": 3.18}}, "run_times": ["r²SCAN+rVV10 relaxation, perturbation theory with a field and Allen–Feldman sums in our DFT code (97 atoms): 257 s on 16 vCPUs (AMD EPYC)."]}